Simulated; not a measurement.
{"formula": "Sr2ZnWO6", "space_group": "P2_1/c", "property": "Seebeck coefficient against doping and temperature", "of": {"carriers": "holes"}, "method": {"name": "Boltzmann equation at a constant relaxation time, on r²SCAN's bands with spin–orbit coupling", "program": "The DFT code and BoltzTraP2 26.3.1", "known_error": "In our only tests with gaps over 1 eV in r²SCAN, on three oxides and TiCoSb, whose gaps reach 2.2 eV, it fell short of all 14 measured coefficients, typically by a third."}, "notes": ["BoltzTraP2 interpolated the bands from 338 k-points that symmetry leaves distinct, and misses further points near the edges by about 1 meV.", "Each mass is that of one parabolic band with as many holes and the same conductivity or Seebeck coefficient.", "The values without an axis are for grains of all orientations side by side. In so low a symmetry the axes are the conductivity's principal ones, which are found anew at each doping and temperature.", "While one sign of carrier conducts, the coefficient depends on how the relaxation time changes with energy, and not on its length. The second set of values has scattering in proportion to the density of states, which in doped crystals missed measurements by more, nearly always falling short, and sometimes had the wrong sign.", "Doping only moves the Fermi level in the static crystal's bands, which is crude at 10²¹ per cm³. Phonon drag and polarons are left out, and whether the crystal can be so doped or so heated isn't calculated.", "The remaining notes are on the crystal's structure and ground state.", "In a wide-gap oxide of Ti, V, Nb, Ta, Mo or W, the gap in r²SCAN is typically 0 to 15% below the measured edge of absorption, by our tests.", "With spin–orbit coupling a gap in r²SCAN is usually too narrow, so it needn't be nearer the real one than the gap without."], "caution": "Some of these results are doubtful; see the notes after them.", "values": {"net_doping_per_cm3": [1e+18, 1e+19, 1e+20, 1e+21], "seebeck_coefficient_microvolt_per_K": {"300 K": [662, 466, 285, 134], "600 K": [778, 580, 383, 194], "900 K": [819, 621, 423, 227]}, "seebeck_coefficient_with_scattering_by_density_of_states_microvolt_per_K": {"300 K": [484, 291, 129, 66], "600 K": [658, 460, 270, 121], "900 K": [739, 541, 345, 166]}, "seebeck_coefficient_by_axis_microvolt_per_K": {"best conducting": {"300 K": [654, 458, 277, 127], "600 K": [771, 573, 377, 189], "900 K": [815, 616, 418, 223]}, "second": {"300 K": [665, 469, 287, 134], "600 K": [779, 581, 384, 196], "900 K": [820, 622, 424, 229]}, "third": {"300 K": [670, 474, 294, 140], "600 K": [784, 586, 389, 198], "900 K": [823, 624, 426, 228]}}, "conductivity_over_relaxation_time_1e18_per_ohm_m_s": {"300 K": [0.024, 0.24, 2.3, 21], "600 K": [0.019, 0.19, 1.9, 17], "900 K": [0.015, 0.15, 1.5, 14]}, "conductivity_over_relaxation_time_by_axis_1e18_per_ohm_m_s": {"best conducting": {"300 K": [0.028, 0.28, 2.6, 23], "600 K": [0.021, 0.21, 2.0, 18], "900 K": [0.016, 0.16, 1.6, 15]}, "second": {"300 K": [0.022, 0.22, 2.2, 20], "600 K": [0.018, 0.18, 1.8, 17], "900 K": [0.015, 0.14, 1.4, 14]}, "third": {"300 K": [0.021, 0.21, 2.0, 19], "600 K": [0.017, 0.17, 1.7, 16], "900 K": [0.014, 0.14, 1.4, 13]}}, "fermi_level_below_the_valence_band_top_eV": {"300 K": [-0.11, -0.05, 0.02, 0.1], "600 K": [-0.31, -0.19, -0.07, 0.06], "900 K": [-0.54, -0.36, -0.18, 0.01]}, "conductivity_mass_in_electron_masses": {"300 K": [1.2, 1.2, 1.2, 1.4], "600 K": [1.5, 1.5, 1.5, 1.6], "900 K": [1.9, 1.9, 1.9, 2.0]}, "seebeck_mass_in_electron_masses": {"300 K": [3.7, 3.8, 4.2, 5.2], "600 K": [4.5, 4.5, 4.5, 4.5], "900 K": [4.1, 4.1, 4.1, 4.0]}, "highest_power_factor_over_relaxation_time_1e10_W_per_m_K2_s": {"300 K": 37, "600 K": 65, "900 K": 72}, "doping_at_that_power_factor_per_cm3": {"300 K": 9e+20, "600 K": 1e+21, "900 K": 1e+21}, "seebeck_coefficient_at_that_power_factor_microvolt_per_K": {"300 K": 138, "600 K": 194, "900 K": 227}, "gap_of_these_bands_eV": 3.33}, "structure": {"cell": {"a": 5.627, "b": 5.607, "c": 9.713, "beta": 125.35}, "sites": [["Sr", "4e", 0.2524, 0.017, 0.7495], ["Zn", "2a", 0, 0, 0], ["W", "2d", 0.5, 0, 0.5], ["O", "4e", 0.2077, 0.0063, 0.2609], ["O", "4e", 0.2666, 0.7173, 0.0273], ["O", "4e", 0.3125, 0.2373, 0.0279]], "relaxed_in": "r²SCAN", "starting_structure": "a measured one from the Crystallography Open Database"}, "ground_state": {"method": "r²SCAN", "program": "dft", "energy_above_hull_meV_per_atom": 0, "magnetic_order": "none"}, "notes_on_the_results": {"notes": ["The bands have a gap of 3.33 eV, against a gap of 3.43 eV without spin–orbit coupling.", "Within 0.3 eV of their top, the valence bands have maxima at the zone-boundary point k = (0.5, 0, 0) (one valley), at the zone-boundary point k = (0.5, 0, 0) (one valley, 0.02 eV lower), at the zone-boundary point k = (0, 0.5, 0.5) (one valley, 0.04 eV lower), at the zone-boundary point k = (0, 0.5, 0.5) (one valley, 0.06 eV lower) and further off at other points. Here k is in the reciprocal axes of the conventional cell. Valleys with a barrier of under 15 meV between them count as one.", "The highest power factor is sought among the dopings of 10¹⁷ to 10²¹ per cm³ that give the coefficient the carriers' own sign, and leave the Fermi level within 0.5 eV of the gap. At 600 and 900 K it is still rising at one of those limits."]}, "run_times": {"this_property": ["r²SCAN+SOC single point with band energies, 4 runs (20 atoms, 36 k-points): from 52 s (bands at 48 k-points) to 2.4 min (bands at 132 k-points) on 16 vCPUs (Intel Xeon), summing to 5.5 min.", "BoltzTraP2, band interpolation and Boltzmann transport (20 atoms, 18 bands, 338 irreducible k-points): 6 s on 4 vCPUs (AMD EPYC).", "BoltzTraP2, band interpolation and search for valleys (20 atoms, 18 bands, 338 irreducible k-points): 3 s on 4 vCPUs (AMD EPYC).", "Together these used 88 vCPU-minutes."]}}